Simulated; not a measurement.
{"formula": "Sr8Au2N", "space_group": "C2/m", "property": "electric field gradients and quadrupole couplings", "method": {"name": "r²SCAN+rVV10", "program": "dft", "known_error": "These runs use the DFT code's usual PAW data, as the ground state did."}, "notes": ["The gradients are for atoms at rest. Vzz is the tensor's principal value of largest size. A coupling is the size of eQVzz/h, for the isotope's tabulated quadrupole moment Q (Stone, IAEA, INDC(NDS)-0833, 2021). A site's number counts its element's sites in the structure's order.", "Spin–orbit coupling is left out, which can move the gradients at and beside Au. In our tests it moved some heavy elements' by next to nothing, and Bi's in Bi₂Se₃ by over half.", "The gradients are those of the magnetic state, whose order, uneven filling of the orbitals or slight distortion can give a site a gradient or an asymmetry that the structure's symmetry forbids. Where it makes a site's atoms differ, the largest is given. An NQR line leaves out the hyperfine field of that order, which would split it."], "caution": "Some of these results are doubtful; see the notes after them.", "structure": {"cell": {"a": 14.392, "b": 7.476, "c": 7.945, "beta": 90.05}, "sites": [["Sr", "4i", 0.1843, 0, 0.096], ["Sr", "4i", 0.3028, 0, 0.5925], ["Sr", "8j", 0.034, 0.2343, 0.7732], ["Au", "4i", 0.1029, 0, 0.4612], ["N", "2a", 0, 0, 0]], "relaxed_in": "r²SCAN+rVV10", "starting_structure": "a calculated one from the Alexandria database"}, "values": {"sites": {"Sr1": {"Vzz_1e21_V_per_m2": -6.29, "asymmetry": 0.75, "isotope": "87Sr", "quadrupole_coupling_size_MHz": 46.4, "highest_NQR_line_MHz": 7.37}, "Sr2": {"Vzz_1e21_V_per_m2": 2.57, "asymmetry": 0.96, "isotope": "87Sr", "quadrupole_coupling_size_MHz": 19.0, "highest_NQR_line_MHz": 2.92}, "Sr3": {"Vzz_1e21_V_per_m2": -8.3, "asymmetry": 0.38, "isotope": "87Sr", "quadrupole_coupling_size_MHz": 61.2, "highest_NQR_line_MHz": 10.1}, "Au": {"Vzz_1e21_V_per_m2": 15.5, "asymmetry": 0.26, "Vzz_axis": "at 85° to its shortest bond (to Au)", "isotope": "197Au", "quadrupole_coupling_size_MHz": 205, "highest_NQR_line_MHz": 104}, "N": {"Vzz_1e21_V_per_m2": 1.93, "asymmetry": 0.2, "isotope": "14N", "quadrupole_coupling_size_MHz": 0.955, "highest_NQR_line_MHz": 0.763}}}, "ground_state": {"method": "r²SCAN+rVV10", "program": "dft", "energy_above_hull_meV_per_atom": 71, "magnetic_order": "ferromagnetic", "kind_of_order_is_decided_in_this_method": false}, "notes_on_the_results": {"notes": ["The gradient at Au is less sure than the known error says. Those of linear gold(I) were 11 to 38% too small, and those of square-planar gold(III) up to 1.9 mm/s off, most of all where the measured one is near zero.", "At Sr1, Sr2, Sr3 and N, a coarser mesh of k-points may change the gradient by up to a quarter, or by 0.04 × 10²¹ V/m² where it is small.", "Where the asymmetry is near 1, Vzz's sign and axis say little.", "The remaining notes are on the crystal's structure and ground state.", "The magnetic order is undecided, since no order with opposed spins was tried. DFT often gives a metal weak moments that the real one lacks, so this one's may not be real."]}, "run_times": {"this_property": ["r²SCAN+rVV10 single point with electric field gradients (11 atoms, 486 k-points, spin-polarised): 4.4 min on 16 vCPUs (Intel Xeon).", "r²SCAN+rVV10 single point with electric field gradients on a coarser k-mesh as a check (11 atoms, 240 k-points, spin-polarised): 3.0 min on 16 vCPUs (Intel Xeon).", "Together these used 2.0 vCPU-hours."]}}